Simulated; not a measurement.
{"formula": "Na4AgBr5", "space_group": "R-3m", "property": "refractive index and optical absorption", "method": {"name": "r²SCAN+rVV10 by independent particles, moved to HSE06's gap, without excitons, local fields, phonons or spin–orbit coupling", "program": "dft", "known_error": "In our tests on 54 crystals with direct gaps over 1.2 eV, it missed the refractive index measured below the gap by 3% on average, while Abbe numbers were about a quarter too high, and absorption near the edge was often only half the measured."}, "notes": ["The onsets rest on HSE06's gap, which is too narrow in such halides, and leave out excitons, which lower a real edge and so take back part of that error. In our tests on five, that gap lay from 1.5 eV under the measured edge of absorption to 0.3 above it.", "The remaining notes are on the crystal's structure and ground state.", "r²SCAN+rVV10 puts Cu's and Ag's filled d levels too high, so such a compound's gap is typically 1 to 2 eV too narrow, and can close."], "caution": "Some of these results are doubtful; see the notes after them.", "values": {"refractive_index_at_long_wavelengths": 1.78, "electronic_permittivity": 3.15, "refractive_index_at_589_nm": 1.81, "refractive_index_at_589_nm_by_polarisation": {"across c": 1.81, "along c": 1.8}, "birefringence_at_long_wavelengths": 0.008, "birefringence_at_589_nm": 0.01, "abbe_number": 33, "onset_of_direct_absorption_at_1_per_μm_eV": 5.07, "onset_above_band_gap_eV": 1.04, "onset_of_direct_absorption_at_10_per_μm_eV": 5.42, "direct_absorption_at_589_nm_per_μm": 0, "efficiency_of_an_ideal_solar_cell_0.5_μm_thick_by_direct_absorption_percent": 0.0}, "structure": {"cell": {"a": 4.157, "c": 50.525}, "sites": [["Na", "6c", 0, 0, 0.2004], ["Na", "6c", 0, 0, 0.3987], ["Ag", "3a", 0, 0, 0], ["Br", "3b", 0, 0, 0.5], ["Br", "6c", 0, 0, 0.0991], ["Br", "6c", 0, 0, 0.3016]], "relaxed_in": "r²SCAN+rVV10", "starting_structure": "a calculated one from the Alexandria database"}, "ground_state": {"method": "r²SCAN+rVV10", "program": "dft", "energy_above_hull_meV_per_atom": 6, "magnetic_order": "none"}, "notes_on_the_results": {"notes": ["Every transition is moved up by 0.77 eV, which makes the least direct gap 4.03 eV, as in HSE06. That is also its band gap.", "The transition across r²SCAN+rVV10's least direct gap, at Γ, is forbidden or nearly so: its Kane energy 2|p|²/m is under 0.01 eV. The first transition at that point whose mean Kane energy is 1 eV or more lies 1.05 eV higher.", "Direct absorption that is under 1 per μm, but can still matter in a thick piece, begins at the least direct gap of 4.03 eV.", "The polarisations' onsets lie close together: their spread, from where one reaches 1 per μm to where all do, is 0.01 eV.", "Up to 11 eV, the mean ε₂, smoothed by 0.1 eV, has a peak of 5.4 at 9.2 eV.", "Spin–orbit coupling, which is left out, narrows the band gap by 0.08 eV, and may move the onsets by as much."]}, "run_times": {"this_property": ["HSE06 single point with band energies (10 atoms, 25 k-points, bands at 3 k-points): 15 s on 16 vCPUs (Intel Xeon).", "r²SCAN+rVV10 single point with independent-particle optics (10 atoms, 100 k-points, 92 bands, k·p interpolation between the k-points): 45 s on 4 vCPUs (Intel Xeon).", "r²SCAN+rVV10 single point with independent-particle optics (10 atoms, 100 k-points, 1 k-point for the optics, 21 empty bands): 26 s on 4 vCPUs (Intel Xeon).", "Together these used 8.7 vCPU-minutes."]}}